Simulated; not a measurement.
{"formula": "TiB2", "space_group": "P6/mmm", "property": "core-level shift in X-ray photoemission", "of": {"line": "B 1s", "reference": "ZrB₂, in space group 191"}, "method": {"name": "r²SCAN without spin–orbit coupling, with a core electron lifted to the Fermi level on one atom in a supercell of 81 atoms, and the valence electrons relaxed (ΔSCF). Our own script subtracts the reference crystal's result", "program": "VASP 6.6.1", "known_error": "In our tests on 43 lines of metals it missed the measured shifts by 0.3 eV on average, and Pd's and Pt's in intermetallics were about 0.6 too high."}, "notes": ["A positive shift is a higher binding energy than the reference's. The initial-state part is from the level's depth in the ground state, and the screening part is positive where the hole is screened less well than in the reference. Satellites, vibrations and surfaces are left out.", "The level's depth is from the crystal's own cell, and the screening part from two runs of the supercell with the same settings, with the hole and without. There the hole's atom is a species of its own, and the others may have softer PAW files.", "The reference was calculated at its measured structure."], "structure": {"cell": {"a": 3.025, "c": 3.222}, "sites": [["Ti", "1a", 0, 0, 0], ["B", "2d", "1/3", "2/3", 0.5]], "relaxed_in": "r²SCAN", "starting_structure": "a measured one from the Crystallography Open Database"}, "values": {"binding_energy_from_the_fermi_level_eV": 187.58, "binding_energy_shift_eV": -0.32, "initial_state_part_eV": -0.38, "screening_part_eV": 0.06, "counted_from": "the Fermi level", "reference_counted_from": "the Fermi level"}, "ground_state": {"method": "r²SCAN", "program": "our DFT code", "energy_above_hull_meV_per_atom": 0, "magnetic_order": "none"}, "run_times": {"this_property": ["VASP, r²SCAN ground state with its core levels, 2 runs (3 atoms): 21 s (10,164 k-points) and 29 s (8,379 k-points) on 16 vCPUs (AMD EPYC).", "VASP, r²SCAN ΔSCF core-level binding energy from a ground state and a core-hole run, 2 runs (81 atoms): 9.1 min (4×4×4 k-mesh) and 12 min (48 k-points) on 16 vCPUs (AMD EPYC).", "Together these used 5.9 vCPU-hours.", "Its runs, timed or not, include those on its reference."]}}